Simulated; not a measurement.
{"series": "Loss of NMe2 from M(NMe2)4 as a radical, in the gas", "what_changes": "the central atom, M", "about": "These values are gathered from the members' own records, and the series may have further members that aren't given here. A pair of members is compared in the methods that have both. The methods disagree on it if two put it in opposite orders, each by more than any stated margin, and it's otherwise too close to tell if one is within that margin. Signs are counted likewise. A percentage is null where the mean size is within the margin. Agreement between methods doesn't show that they're right.", "quantities": [{"quantity": "the reaction's enthalpy at 298 K, in kJ/mol", "methods_and_checks": [{"for": ["Ti(NMe2)4", "Zr(NMe2)4", "Hf(NMe2)4", "V(NMe2)4", "Ta(NMe2)4", "Mo(NMe2)4"], "about": "Single points, in Gaussian bases, on PBE0-D3(BJ) structures, with shared vibrational and spin–orbit terms. CCSD(T) is in a triple-zeta basis, with MP2's correction to quadruple zeta. A member may never have been made. The check that follows covers only the members that are marked as within it. On 30 measured transition metals' bond enthalpies (nearly all to F, Cl or methyl, and none of them to Zr or Hf), ωB97M-V is off by a mean of 18 kJ/mol (4.8%), and passes the marks that were set beforehand."}, {"for": ["Si(NMe2)4", "Ge(NMe2)4", "Sn(NMe2)4", "Pb(NMe2)4"], "about": "Single points, in Gaussian bases, on PBE0-D3(BJ) structures, with shared vibrational and spin–orbit terms. CCSD(T) is in a triple-zeta basis, with MP2's correction to quadruple zeta. A member may never have been made. The check that follows covers only the members that are marked as within it. On 36 measured main-group bond enthalpies (nearly all to H, halogens or alkyls, and none of them to Ga or In), ωB97M-V is off by a mean of 10 kJ/mol (3.1%), and passes the marks that were set beforehand."}], "members": [{"member": "Ti(NMe2)4", "note": "ωB97M-V's reaction energy is 34 kJ/mol below CCSD(T)'s 361 (both electronic), so the main value is unsure.", "ωB97M-V": 316.8, "PBE0-D3(BJ)": 316.2, "r²SCAN-D4": 323.8, "ωB97M(2)": 342.7, "CCSD(T)": 350.7}, {"member": "Zr(NMe2)4", "ωB97M-V": 367.7, "PBE0-D3(BJ)": 350.6, "r²SCAN-D4": 339.1, "ωB97M(2)": 370.3, "CCSD(T)": 369.7}, {"member": "Hf(NMe2)4", "ωB97M-V": 394.5, "PBE0-D3(BJ)": 374.2, "r²SCAN-D4": 362.5, "ωB97M(2)": 398.0, "CCSD(T)": 396.3}, {"member": "V(NMe2)4", "ωB97M-V": 282.6, "PBE0-D3(BJ)": 281.9, "r²SCAN-D4": 295.8, "ωB97M(2)": 318.4}, {"member": "Ta(NMe2)4", "ωB97M-V": 347.5, "PBE0-D3(BJ)": 344.6, "r²SCAN-D4": 330.5, "ωB97M(2)": 347.4}, {"member": "Mo(NMe2)4", "ωB97M-V": 292.1, "PBE0-D3(BJ)": 272.7, "r²SCAN-D4": 268.5, "ωB97M(2)": 315.8, "CCSD(T)": 302.1}, {"member": "Si(NMe2)4", "ωB97M-V": 422.7, "PBE0-D3(BJ)": 390.5, "r²SCAN-D4": 373.0, "ωB97M(2)": 420.9, "CCSD(T)": 417.8}, {"member": "Ge(NMe2)4", "ωB97M-V": 305.3, "PBE0-D3(BJ)": 283.3, "r²SCAN-D4": 257.6, "ωB97M(2)": 313.8, "CCSD(T)": 316.0}, {"member": "Sn(NMe2)4", "ωB97M-V": 238.3, "PBE0-D3(BJ)": 210.8, "r²SCAN-D4": 179.6, "ωB97M(2)": 243.9, "CCSD(T)": 243.3}, {"member": "Pb(NMe2)4", "note": "The DFT code warned of Pb(NMe2)3 in CCSD(T) (other roots, reference not lowest), so that method's value is less sure.", "ωB97M-V": 103.7, "PBE0-D3(BJ)": 72.3, "r²SCAN-D4": 40.2, "ωB97M(2)": 112.6, "CCSD(T)": 107.1}], "agreement": {"margin": 4.0, "all methods": {"on_each_member's_sign": {"agree": 10, "disagree": 0}, "on_each_pair's_order": {"agree": 42, "disagree": 3}}, "PBE0-D3(BJ) against ωB97M-V": {"on_each_member's_sign": {"agree": 10, "disagree": 0}, "on_each_pair's_order": {"agree": 43, "disagree": 1, "too_close_to_tell": 1}, "mean_difference": -17.4, "mean_absolute_difference_as_percent_of_the_mean_size": 5.7, "mean_absolute_difference_in_changes_between_members_as_percent_of_their_mean_size": 14.0}, "r²SCAN-D4 against ωB97M-V": {"on_each_member's_sign": {"agree": 10, "disagree": 0}, "on_each_pair's_order": {"agree": 42, "disagree": 3}, "mean_difference": -30.1, "mean_absolute_difference_as_percent_of_the_mean_size": 11.1, "mean_absolute_difference_in_changes_between_members_as_percent_of_their_mean_size": 30.4}, "ωB97M(2) against ωB97M-V": {"on_each_member's_sign": {"agree": 10, "disagree": 0}, "on_each_pair's_order": {"agree": 42, "disagree": 1, "too_close_to_tell": 2}, "mean_difference": 11.3, "mean_absolute_difference_as_percent_of_the_mean_size": 3.8, "mean_absolute_difference_in_changes_between_members_as_percent_of_their_mean_size": 14.1}, "CCSD(T) against ωB97M-V": {"on_each_member's_sign": {"agree": 8, "disagree": 0}, "on_each_pair's_order": {"agree": 28, "disagree": 0}, "mean_difference": 7.74, "mean_absolute_difference_as_percent_of_the_mean_size": 2.9, "mean_absolute_difference_in_changes_between_members_as_percent_of_their_mean_size": 10.5}}}, {"quantity": "the length of the bond that breaks, in Å", "methods_and_checks": ["Relaxed in PBE0-D3(BJ), in the DFT code. On 33 measured gas-phase bond lengths, PBE0-D3(BJ) is off by a mean of 0.009 Å (0.5%), and passes the marks that were set beforehand."], "members": [{"member": "Ti(NMe2)4", "PBE0-D3(BJ)": 1.903}, {"member": "Zr(NMe2)4", "PBE0-D3(BJ)": 2.056}, {"member": "Hf(NMe2)4", "PBE0-D3(BJ)": 2.037}, {"member": "V(NMe2)4", "PBE0-D3(BJ)": 1.859}, {"member": "Ta(NMe2)4", "PBE0-D3(BJ)": 1.99}, {"member": "Mo(NMe2)4", "PBE0-D3(BJ)": 1.934}, {"member": "Si(NMe2)4", "PBE0-D3(BJ)": 1.72}, {"member": "Ge(NMe2)4", "PBE0-D3(BJ)": 1.831}, {"member": "Sn(NMe2)4", "PBE0-D3(BJ)": 2.023}, {"member": "Pb(NMe2)4", "PBE0-D3(BJ)": 2.138}]}]}